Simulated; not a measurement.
{"formula": "Ca3LaAu2", "space_group": "Pmc2_1", "property": "relaxed structure and formation energy", "method": {"name": "r²SCAN", "program": "our DFT code", "known_error": "On alloys and other crystals with few anions or none in our tests, it missed measured formation enthalpies by 0.05 eV per atom and volumes by 1.5% on average. Its competing phases and elements may have used any of our builds. Put on one zero, their energies agreed within 0.13 meV per atom in nine of ten, but about one magnetic run in fifty ended in another state."}, "notes": ["A learned potential took the relaxation's first steps, and DFT finished it. No distortion of lower symmetry was looked for, except any that an order of spins or orbitals brings, so the crystal may be unstable against one.", "The values with spin–orbit coupling rest on a further run, with no atom moved. All the others leave it out. In our tests on six compounds, our DFT code and VASP differed by 0.01 eV per atom on average in the coupling's effect on the formation energy.", "The hull is built from a list of measured and predicted phases of these elements, in the same method. Most of those were relaxed by a learned potential and then loosely by DFT, which in a few left the potential's cell as it was.", "In our tests the cohesive energies of 22 transition metals missed by 0.4 eV per atom on average, and a compound carries its elements' errors in proportion.", "The states at the Fermi level are averaged over about 0.1 eV.", "A label such as Ca1 counts that element's sites, in the structure's order.", "The formation energy is relative to fcc Ca, double hcp La and fcc Au.", "Our list of phases has no other structure of this formula, so none was compared."], "values": {"formation_energy_eV_per_atom": -0.617, "energy_above_hull_meV_per_atom": 27, "cohesive_energy_eV_per_atom": 3.45, "band_gap_eV": 0.0, "states_at_fermi_level_per_eV_per_atom": 0.63, "unenhanced_sommerfeld_coefficient_mJ_per_K2_per_mol_of_atoms": 1.47, "density_g_per_cm3": 5.97, "volume_Å3_per_atom": 30.25, "magnetic_order": "none", "formation_energy_with_spin_orbit_eV_per_atom": -0.635, "band_gap_with_spin_orbit_eV": 0.0, "states_at_fermi_level_with_spin_orbit_per_eV_per_atom": 0.58, "dimensions_of_bonding": 3, "is_polar": true, "nearest_neighbours_Å": {"Ca–Au": 3.04, "La–Au": 3.13}, "neighbours": {"Ca1": "4 Au (2 at 3.09 and 2 at 3.16 Å) and 5 Ca (1 at 3.51, 2 at 3.71 and 2 at 3.72 Å)", "Ca2": "4 Au (2 at 3.04, 1 at 3.27 and 1 at 3.51 Å), 3 Ca (1 at 3.51 and 2 at 3.61 Å) and 4 La (2 at 3.78 and 2 at 3.87 Å)", "Ca3": "4 Au (2 at 3.10 and 2 at 3.18 Å), 6 Ca (2 at 3.61, 2 at 3.71 and 2 at 3.72 Å) and 1 La at 3.74 Å", "La": "4 Au (2 at 3.13 and 2 at 3.14 Å) and 5 Ca (1 at 3.74, 2 at 3.78 and 2 at 3.87 Å)", "Au1": "4 Ca (2 at 3.10, 1 at 3.27 and 1 at 3.51 Å) and 4 La (2 at 3.13 and 2 at 3.14 Å)", "Au2": "8 Ca at 3.04 to 3.18 Å"}, "lowest_mixture_of_other_formulas": [{"formula": "Ca5Au2", "space_group": "C2/c", "share_of_atoms": 0.7, "formation_energy_eV_per_atom": -0.573, "structure_is_from": "the Materials Project"}, {"formula": "LaAu", "space_group": "Cmcm", "share_of_atoms": 0.2, "formation_energy_eV_per_atom": -0.9, "structure_is_from": "the Materials Project"}, {"formula": "La2Au", "space_group": "Pnma", "share_of_atoms": 0.1, "formation_energy_eV_per_atom": -0.632, "structure_is_from": "the Materials Project"}], "energy_above_that_mixture_meV_per_atom": 27}, "structure": {"cell": {"a": 4.131, "b": 10.87, "c": 8.085}, "sites": [["Ca", "2a", 0, 0.0647, 0], ["Ca", "2a", 0, 0.2867, 0.3144], ["Ca", "2b", 0.5, 0.1929, 0.6588], ["La", "2b", 0.5, 0.4469, 0.9715], ["Au", "2a", 0, 0.4047, 0.686], ["Au", "2b", 0.5, 0.0818, 0.2944]], "relaxed_in": "r²SCAN", "before_relaxation": {"source": "a calculated one from the Alexandria database", "space_group": "Pmc2_1", "cell": {"a": 4.212, "b": 10.679, "c": 8.089}, "sites": [["Ca", "2a", 0, 0.0687, 0], ["Ca", "2a", 0, 0.2918, 0.3266], ["Ca", "2b", 0.5, 0.1917, 0.6618], ["La", "2b", 0.5, 0.4451, 0.9931], ["Au", "2a", 0, 0.4028, 0.7103], ["Au", "2b", 0.5, 0.0856, 0.2937]]}}, "notes_on_the_results": {"notes": ["No lower state came from starting with parallel or opposed spins. The relaxation ended with a net 0.09 μB in its cell of 12 atoms, which counts as only a trace, so the final run had no spin."]}, "run_times": {"relaxation_and_ground_state": ["The learned potential PET-MAD, first guess at the structure, which DFT may not use (12 atoms): 8 s on 4 vCPUs (AMD EPYC).", "Our DFT code, r²SCAN single point, 11 runs: from 16 s (12 atoms, 108 k-points, light settings) to 5.4 min (24 atoms, 56 k-points, spin-polarised, light settings) on 4 vCPUs, summing to 24 min.", "Our DFT code, r²SCAN relaxation, 2 runs (12 atoms, 120 k-points, spin-polarised, 6 steps): 8.4 to 8.5 min each on 4 vCPUs (Intel Xeon).", "Our DFT code, r²SCAN single point with band energies (12 atoms, 120 k-points, bands at 140 k-points): 73 s on 4 vCPUs (Intel Xeon 6975P-C).", "Our DFT code, r²SCAN single point with density of states (12 atoms, 72 k-points, 576-point k-mesh for the density of states): 2.8 min on 4 vCPUs (Intel Xeon Platinum 8259CL).", "Our DFT code, r²SCAN+SOC single point with density of states (12 atoms, 72 k-points, 576-point k-mesh for the density of states): 1.8 min on 16 vCPUs (AMD EPYC).", "Together these used 3.5 vCPU-hours."]}}